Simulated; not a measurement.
{"formula": "Ti4CuZn5", "space_group": "P4/mmm", "property": "relaxed structure and formation energy", "method": {"name": "r²SCAN", "program": "dft", "known_error": "On alloys and other crystals with few anions or none in our tests, it missed measured formation enthalpies by 0.05 eV per atom and volumes by 1.5% on average. Its competing phases and elements may have used any of our builds. Put on one zero, their energies agreed within 0.13 meV per atom in nine of ten, but about one magnetic run in fifty ended in another state."}, "notes": ["A learned potential took the relaxation's first steps, and DFT finished it. No distortion of lower symmetry was looked for, except any that an order of spins or orbitals brings, so the crystal may be unstable against one.", "The hull is built from a list of measured and predicted phases of these elements, in the same method. Most of those were relaxed by a learned potential and then loosely by DFT, which in a few left the potential's cell as it was.", "In our tests the cohesive energies of 22 transition metals missed by 0.4 eV per atom on average, and a compound carries its elements' errors in proportion.", "The states at the Fermi level are averaged over about 0.1 eV.", "A label such as Ti1 counts that element's sites, in the structure's order.", "The formation energy is relative to ω-Ti (lower in r²SCAN than its usual form), fcc Cu and hcp Zn.", "Our list of phases has no other structure of this formula, so none was compared.", "r²SCAN can give a metal moments that are too large, or that the real one lacks, and can choose the wrong order."], "caution": "Some of these results are doubtful; see the notes after them.", "values": {"formation_energy_eV_per_atom": -0.234, "energy_above_hull_meV_per_atom": 22, "cohesive_energy_eV_per_atom": 3.23, "band_gap_eV": 0.0, "states_at_fermi_level_per_eV_per_atom": 0.43, "unenhanced_sommerfeld_coefficient_mJ_per_K2_per_mol_of_atoms": 1.02, "density_g_per_cm3": 6.54, "volume_Å3_per_atom": 14.78, "magnetic_order": "ferrimagnetic", "kind_of_order_is_decided_in_this_method": false, "net_moment_μB_per_formula_unit": 0.09, "dimensions_of_bonding": 3, "is_polar": false, "nearest_neighbours_Å": {"Cu–Zn": 2.54, "Ti–Zn": 2.78}, "neighbours": {"Ti1": "8 Zn (4 at 2.78 and 4 at 2.80 Å) and 4 Ti at 2.80 Å [cuboctahedron]", "Ti2": "8 Zn (4 at 2.78 and 4 at 2.79 Å) and 4 Ti at 2.80 Å [cuboctahedron]", "Cu": "8 Zn at 2.54 Å and 4 Cu at 2.80 Å [cuboctahedron]", "Zn1": "8 Ti at 2.78 Å and 4 Zn at 2.80 Å [cuboctahedron]", "Zn2": "4 Cu at 2.54 Å, 4 Ti at 2.80 Å and 4 Zn at 2.80 Å", "Zn3": "8 Ti (4 at 2.78 and 4 at 2.79 Å) and 4 Zn at 2.80 Å [cuboctahedron]"}, "shortest_distances_of_other_pairs_Å": {"Ti–Cu": 3.56}, "lowest_mixture_of_other_formulas": [{"formula": "TiZn", "space_group": "P4/mmm", "share_of_atoms": 0.5, "formation_energy_eV_per_atom": -0.263, "structure_is_by_analogy": true}, {"formula": "TiZn2", "space_group": "P6_3/mmc", "share_of_atoms": 0.3, "formation_energy_eV_per_atom": -0.29, "structure_is_from": "the Materials Project"}, {"formula": "TiCu2Zn", "space_group": "Fm-3m", "share_of_atoms": 0.2, "formation_energy_eV_per_atom": -0.19, "structure_is_from": "the Materials Project"}], "energy_above_that_mixture_meV_per_atom": 22}, "structure": {"cell": {"a": 2.802, "c": 18.819}, "sites": [["Ti", "2g", 0, 0, 0.1893], ["Ti", "2g", 0, 0, 0.3967], ["Cu", "1a", 0, 0, 0], ["Zn", "1d", 0.5, 0.5, 0.5], ["Zn", "2h", 0.5, 0.5, 0.0844], ["Zn", "2h", 0.5, 0.5, 0.2926]], "relaxed_in": "r²SCAN", "before_relaxation": {"source": "a calculated one from the Alexandria database", "space_group": "P4/mmm", "cell": {"a": 2.828, "c": 18.895}, "sites": [["Ti", "2g", 0, 0, 0.1927], ["Ti", "2g", 0, 0, 0.3975], ["Cu", "1a", 0, 0, 0], ["Zn", "1d", 0.5, 0.5, 0.5], ["Zn", "2h", 0.5, 0.5, 0.0879], ["Zn", "2h", 0.5, 0.5, 0.2945]]}}, "notes_on_the_results": {"notes": ["The relaxed crystal is itself among the listed phases, one from Alexandria.", "The magnetic order is undecided, since the lowest states are too close to rank with confidence."]}, "run_times": {"relaxation_and_ground_state": ["The learned potential PET-MAD, first guess at the structure, which DFT may not use (10 atoms): 30 s on 4 vCPUs (Intel Xeon).", "r²SCAN single point, 10 runs (10 atoms): from 7 s (64 k-points, spin-polarised) to 30 s (392 k-points, spin-polarised, light settings) on 4 vCPUs (AMD EPYC), summing to 3.6 min.", "r²SCAN single point, 18 runs (spin-polarised): from 11 s (10 atoms, 676 k-points) to 57 s (40 atoms, 128 k-points, light settings) on 16 vCPUs (AMD EPYC), summing to 6.5 min.", "r²SCAN relaxation, 3 runs (spin-polarised): from 20 s (10 atoms, 242 k-points, 5 steps) to 35 s (20 atoms, 338 k-points, 4 steps) on 16 vCPUs (AMD EPYC), summing to 78 s.", "r²SCAN single point, 6 runs (20 atoms, spin-polarised, light settings): from 92 s to 4.0 min (both of those: 200 k-points) on 16 vCPUs (AMD EPYC), summing to 15 min.", "r²SCAN single point with band energies (10 atoms, 676 k-points, bands at 181 k-points, spin-polarised): 22 s on 16 vCPUs (AMD EPYC).", "Together these used 6.5 vCPU-hours."]}}